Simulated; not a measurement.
{"formula": "La3IrIn", "space_group": "Cmmm", "property": "electric field gradients and quadrupole couplings", "method": {"name": "r²SCAN", "program": "dft", "known_error": "These runs use's own PAW data, which differ from the ground state's."}, "notes": ["The gradients are for atoms at rest. Vzz is the tensor's principal value of largest size. A coupling is the size of eQVzz/h, for the isotope's tabulated quadrupole moment Q (Stone, IAEA, INDC(NDS)-0833, 2021). A site's number counts its element's sites in the structure's order.", "Spin–orbit coupling is left out, which can move the gradients at and beside Ir and In. In our tests it moved some heavy elements' by next to nothing, and Bi's in Bi₂Se₃ by over half."], "caution": "Some of these results are doubtful; see the notes after them.", "values": {"sites": {"La1": {"Vzz_1e21_V_per_m2": 13.4, "asymmetry": 0.93, "isotope": "139La", "quadrupole_coupling_size_MHz": 66.8, "highest_NQR_line_MHz": 13.0}, "La2": {"Vzz_1e21_V_per_m2": 11.2, "asymmetry": 0.7, "isotope": "139La", "quadrupole_coupling_size_MHz": 55.9, "highest_NQR_line_MHz": 11.4}, "Ir": {"Vzz_1e21_V_per_m2": -35.9, "asymmetry": 0.81, "Vzz_axis": "along a (towards a neighbouring Ir)", "isotope": "191Ir", "quadrupole_coupling_size_MHz": 708, "highest_NQR_line_MHz": 390}, "In": {"Vzz_1e21_V_per_m2": 10.5, "asymmetry": 0.71, "isotope": "115In", "quadrupole_coupling_size_MHz": 195, "highest_NQR_line_MHz": 31.2}}}, "structure": {"cell": {"a": 7.696, "b": 9.127, "c": 8.749}, "sites": [["La", "4i", 0, 0.2147, 0], ["La", "8o", 0.2654, 0, 0.3123], ["Ir", "4g", 0.3075, 0, 0], ["In", "4j", 0, 0.2391, 0.5]], "relaxed_in": "r²SCAN", "starting_structure": "a calculated one from the Open Quantum Materials Database"}, "ground_state": {"method": "r²SCAN", "program": "dft", "energy_above_hull_meV_per_atom": 10, "magnetic_order": "none"}, "notes_on_the_results": {"notes": ["By Löwdin's projections in the DFT code, Ir's d orbitals hold 8.06 electrons, and dxy + dx²−y² − (dxz + dyz)/2 − dz² is −0.03, with z along the axis of Vzz. These counts move charge from anions to cations, so they compare only between sites with like neighbours, and to about 0.03 electron. A positive imbalance makes Vzz more positive, but uneven p orbitals, which aren't counted, often outweigh it.", "The gradient at Ir is less sure than the known error says.", "At La1, La2 and In, a coarser mesh of k-points may change the gradient by up to a quarter, or by 0.04 × 10²¹ V/m² where it is small.", "Where the asymmetry is near 1, Vzz's sign and axis say little."]}, "run_times": {"this_property": ["r²SCAN single point with electric field gradients (10 atoms, 1,372 k-points): 2.6 min on 4 vCPUs (Intel Xeon).", "r²SCAN single point with electric field gradients on a coarser k-mesh as a check (10 atoms, 648 k-points): 2.6 min on 4 vCPUs (Intel Xeon).", "r²SCAN single point (10 atoms, 294 k-points): 49 s on 4 vCPUs (AMD EPYC).", "Together these used 24 vCPU-minutes."]}}